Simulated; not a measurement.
{"material": "amorphous In₈₁Sn₁₁Zn₈ oxide", "nominal_atomic_percent": {"In": 32.21, "O": 60.24, "Sn": 4.37, "Zn": 3.18}, "how_its_cells_were_made": "The learned potential PET-MAD-S 1.6 cooled 6 melts of about 99 atoms (starting temperature 3200 to 3400 K) at 70 to 640 K/ps, with its pressure corrected to DFT's, to 45% of their starting temperature, and then to 300 K in a few ps. VASP, in r²SCAN+rVV10 without spin, then relaxed each glass's atoms and volume at 0 K. Springs kept the hot anions from pairing. So fast a quench leaves more disorder than a real glass has, and the composition may really crystallise or unmix.", "cell": "Number 5 of 6. One cell's values scatter about the glass's.", "atoms_in_the_cell": {"In": 32, "O": 61, "Sn": 5, "Zn": 3}, "structure": {"method": "A learned potential's quench, last relaxed in r²SCAN+rVV10 by our DFT code.", "cubic_cell_side_angstrom": 10.97, "positions_angstrom": {"In": [[4.06, 3.83, 5.4], [1.95, 9.19, 7.64], [3.03, 3.21, 0.24], [4.29, 0.06, 6.09], [7.78, 10.91, 5.17], [5.38, 8.45, 8.5], [1.84, 0.24, 1.38], [7.03, 2.07, 7.74], [6.36, 2.61, 0.13], [9.54, 3.46, 5.63], [0.34, 7.5, 2.17], [0.82, 3.6, 2.86], [2.72, 8.49, 0.1], [10.03, 10.4, 2.16], [7.07, 5.87, 6.56], [3.31, 5.76, 2.71], [2.45, 9.13, 3.86], [0.56, 5.07, 10.6], [9.07, 5.12, 1.62], [7.59, 10.62, 10.4], [5.68, 10.01, 2.87], [9.9, 2.21, 10.86], [4.74, 7.58, 5.5], [10.54, 8.44, 10.03], [7.86, 8.0, 1.33], [4.19, 0.59, 9.7], [6.4, 4.99, 3.26], [5.31, 6.21, 0.01], [4.82, 4.22, 8.68], [4.24, 1.75, 2.89], [1.3, 1.0, 5.02], [1.59, 3.11, 8.19]], "O": [[3.04, 7.03, 4.52], [1.6, 7.77, 9.39], [2.7, 10.53, 10.59], [10.88, 0.76, 0.89], [2.55, 7.64, 2.0], [6.25, 1.11, 3.26], [3.66, 7.64, 7.4], [0.99, 2.95, 10.28], [3.96, 10.22, 8.04], [2.95, 4.49, 7.09], [9.46, 8.5, 2.67], [7.19, 9.21, 4.09], [4.64, 3.79, 3.35], [6.19, 1.02, 9.49], [3.45, 2.5, 9.09], [7.49, 6.24, 0.14], [2.25, 4.61, 4.2], [10.91, 5.57, 3.1], [8.54, 4.65, 7.4], [8.79, 1.74, 6.58], [2.28, 2.23, 2.08], [7.94, 3.58, 4.28], [9.05, 1.05, 9.26], [10.91, 4.94, 5.96], [6.36, 7.93, 6.7], [6.25, 0.57, 6.42], [0.64, 8.01, 4.19], [0.15, 9.89, 8.5], [0.71, 5.07, 8.55], [5.57, 5.64, 5.14], [10.42, 6.6, 0.49], [3.36, 5.5, 9.61], [5.18, 6.35, 2.1], [3.63, 10.61, 2.53], [0.08, 2.51, 4.48], [8.78, 7.07, 6.0], [9.47, 4.3, 10.48], [0.74, 9.13, 0.82], [2.19, 10.25, 5.85], [7.95, 6.4, 2.87], [6.22, 6.01, 8.66], [9.16, 10.02, 6.49], [4.62, 8.05, 10.39], [4.94, 4.17, 10.93], [8.98, 0.63, 3.58], [9.3, 7.03, 8.81], [3.4, 1.72, 5.04], [1.99, 4.8, 1.22], [6.5, 9.52, 1.05], [7.22, 3.77, 1.72], [5.59, 3.45, 6.9], [4.5, 9.46, 4.67], [4.53, 1.67, 0.7], [1.09, 7.19, 6.77], [9.86, 3.18, 1.95], [7.25, 9.26, 8.88], [9.08, 9.38, 0.2], [8.0, 1.37, 0.81], [0.98, 10.67, 3.32], [7.04, 3.53, 9.33], [0.69, 1.54, 7.15]], "Sn": [[8.12, 5.33, 9.35], [8.06, 2.19, 2.76], [1.07, 6.19, 4.91], [10.04, 0.41, 7.67], [2.33, 6.24, 8.09]], "Zn": [[8.61, 7.82, 4.28], [10.21, 6.21, 7.25], [8.28, 8.49, 7.4]]}}, "density": {"method": "The volume that VASP's r²SCAN+rVV10 gave after the learned potential's quench.", "known_error": "It was 4% from the measured density (root mean square) in 45 oxide glasses and dense films.", "g_per_cm3": 6.84}, "thermal_conductivity": {"method": "Calculated by the harmonic theory of Allen and Feldman, in r²SCAN+rVV10 without spin, by our plane-wave PAW DFT code. That relaxed the cell's atoms again at its volume, to 0.003 eV/Å, and found its force constants by perturbation theory, at 500 eV and Γ. They were interpolated to 4×4×4 wavevectors, with the long-ranged forces of the Born charges. A mode's diffusivity sums its couplings to the others by the heat flux, and we gave that sum's delta function a Gaussian's standard deviation of 1 meV, which is four spacings of the lower half of the modes. The modes have Bose–Einstein statistics, and the structure is frozen at every temperature. Anharmonicity, the long free paths of sound waves, any electrons' heat and a film's interfaces are left out.", "known_error": "It usually reads low, and it failed its check on films. For about 55 bulk oxide glasses at room temperature, it gave a median 0.8 of the measured value, and 0.65 to 1.1 for eight in ten. About a quarter of those were measured as diffusivities, which we multiplied by our own heat capacities. For 19 oxide and nitride films the median was 0.8 too, but that range was 0.5 to 1.6, and it predicted the changes between one laboratory's films no better than assuming none. In–Zn and In–Ga–Zn oxides read 0.45 to 0.75, and no oxide of Hf or Zr could be checked. Other temperatures are nearly unchecked, and the cold values can be much lower still, as Si₃N₄'s was at 100 K.", "at_300_k_w_per_m_k": 0.792, "along_x_y_and_z_at_300_k_w_per_m_k": [0.8, 0.757, 0.818], "by_temperature_w_per_m_k": {"100 K": 0.442, "150 K": 0.584, "200 K": 0.681, "250 K": 0.747, "300 K": 0.792, "400 K": 0.846, "500 K": 0.874, "600 K": 0.891}}, "dielectric_response": {"method": "Perturbation theory in r²SCAN+rVV10 by our DFT code, on a shifted 2×2×2 mesh, with the ions' part from the harmonic modes at Γ. One soft mode can dominate that part in a cell.", "known_error": "These weren't themselves checked against measurements. In 356 oxide cells both constants were a median 2% above those of a method in VASP, whose static constant erred by about 25% against measured oxides. That one was 1.6 to 1.8 times too high for five of nine films with much La or Zr, and only 0.4 to 0.6 of the four highest measured constants, those of Nb₂O₅, SrTa₂O₆, LaLuO₃ and a bismuth borate.", "electronic_dielectric_constant": 4.54, "static_dielectric_constant": 14.9, "mean_born_charges_e": {"In": 3.27, "O": -2.15, "Sn": 3.99, "Zn": 2.23}}, "notes_on_the_results": {"remarks": ["3 of the 6 melts showed Bragg peaks at first, and ended amorphous only when cooled again, faster."]}, "run_times": ["r²SCAN+rVV10 relaxation, perturbation theory with a field and Allen–Feldman sums in our DFT code (101 atoms): 874 s on 16 vCPUs (Intel Xeon)."]}